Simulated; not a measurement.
{"formula": "LiMg2Pt5", "space_group": "I4/mmm", "property": "Bader charges", "method": {"name": "r²SCAN, with Bader's analysis of the density", "program": "our DFT code", "known_error": "In our tests on over 100 crystals, our DFT code's and VASP's mean charges of an element differed by 0.01 e in the median, and by about 0.3 e at most, in perchlorates, where our DFT code's match a calculation with all the electrons."}, "notes": ["Sites are numbered by element in the order of the structure's list, and are given only where an element's atoms differ by 0.05 e or more.", "A Bader charge is not an oxidation state: in a salt it's usually smaller, and in an alloy it also counts how the atoms share the space.", "Our own script averages the atoms' charges, and gives any maximum of the density on a bond between two like atoms of a non-metal or metalloid to those atoms.", "Electrons between the atoms, as in an electride, count as an atom's unless the density has a maximum there.", "The values leave out spin–orbit coupling."], "values": {"mean_charges_e": {"Li": 0.86, "Mg": 1.64, "Pt": -0.83}, "charges_of_unlike_sites_e": {"Pt1": -0.56, "Pt2": -0.9}, "mean_basin_volumes_Å3": {"Li": 3.1, "Mg": 5.1, "Pt": 21.2}}, "structure": {"cell": {"a": 5.59, "c": 7.627}, "sites": [["Li", "2a", 0, 0, 0], ["Mg", "4c", 0, 0.5, 0], ["Pt", "2b", 0, 0, 0.5], ["Pt", "8f", 0.25, 0.25, 0.25]], "relaxed_in": "r²SCAN", "starting_structure": "a calculated one from the Alexandria database"}, "ground_state": {"method": "r²SCAN", "program": "our DFT code", "energy_above_hull_meV_per_atom": 0, "magnetic_order": "none"}, "run_times": {"this_property": ["Our DFT code, r²SCAN single point with Bader charges (8 atoms, 9×9×9 k-mesh): 17 s on 4 vCPUs (Intel Xeon)."]}}